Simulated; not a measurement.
{"formula": "WMo3", "space_group": "Fm-3m", "property": "relaxed structure and formation energy", "method": {"name": "r²SCAN", "program": "our DFT code", "known_error": "On alloys and other crystals with few anions or none in our tests, it missed measured formation enthalpies by 0.05 eV per atom and volumes by 1.5% on average. Its competing phases and elements may have used any of our builds. Put on one zero, their energies agreed within 0.13 meV per atom in nine of ten, but about one magnetic run in fifty ended in another state."}, "notes": ["A learned potential took the relaxation's first steps, and DFT finished it. No distortion of lower symmetry was looked for, except any that an order of spins or orbitals brings, so the crystal may be unstable against one.", "The values with spin–orbit coupling rest on a further run, with no atom moved. All the others leave it out.", "The hull is built from a list of measured and predicted phases of these elements, in the same method. Most of those were relaxed by a learned potential and then loosely by DFT, which in a few left the potential's cell as it was.", "In our tests the cohesive energies of 22 transition metals missed by 0.4 eV per atom on average, and a compound carries its elements' errors in proportion.", "The states at the Fermi level are averaged over about 0.1 eV.", "A label such as Mo1 counts that element's sites, in the structure's order.", "The formation energy is relative to bcc W and bcc Mo."], "caution": "Some of these results are doubtful; see the notes after them.", "structure": {"cell": {"a": 6.311}, "sites": [["W", "4a", 0, 0, 0], ["Mo", "4b", 0.5, 0.5, 0.5], ["Mo", "8c", 0.25, 0.25, 0.25]], "relaxed_in": "r²SCAN", "before_relaxation": {"source": "a calculated one from the Open Quantum Materials Database", "space_group": "Fm-3m", "cell": {"a": 6.333}, "sites": [["W", "4a", 0, 0, 0], ["Mo", "4b", 0.5, 0.5, 0.5], ["Mo", "8c", 0.25, 0.25, 0.25]]}}, "values": {"formation_energy_eV_per_atom": -0.002, "energy_above_hull_meV_per_atom": 1, "cohesive_energy_eV_per_atom": 6.22, "band_gap_eV": 0.0, "states_at_fermi_level_per_eV_per_atom": 0.53, "unenhanced_sommerfeld_coefficient_mJ_per_K2_per_mol_of_atoms": 1.25, "density_g_per_cm3": 12.47, "volume_Å3_per_atom": 15.71, "magnetic_order": "none", "formation_energy_with_spin_orbit_eV_per_atom": 0.003, "band_gap_with_spin_orbit_eV": 0.0, "states_at_fermi_level_with_spin_orbit_per_eV_per_atom": 0.5, "dimensions_of_bonding": 3, "is_polar": false, "nearest_neighbours_Å": {"Mo–Mo": 2.73, "W–Mo": 2.73}, "neighbours": {"W": "14 Mo (8 at 2.73 and 6 at 3.16 Å)", "Mo1": "8 Mo at 2.73 Å and 6 W at 3.16 Å", "Mo2": "10 Mo (4 at 2.73 and 6 at 3.16 Å) and 4 W at 2.73 Å"}, "lowest_mixture_of_other_formulas": [{"formula": "WMo", "space_group": "Pm-3m", "share_of_atoms": 0.5, "formation_energy_eV_per_atom": -0.008, "structure_is_from": "OQMD"}, {"formula": "Mo", "share_of_atoms": 0.5}], "energy_above_that_mixture_meV_per_atom": 1}, "repeats": [{"of": "relaxation and ground state", "report": ["VASP relaxed WMo₃ again in r²SCAN, from our DFT code's structure but with its own starting spins, with VASP's own PAW files and energies of the elements. Our DFT code's values are in brackets.", "It has space group Fm-3m, with a = 6.309 Å (6.311 Å).", "Formation energy: −0.006 eV per atom (−0.002).", "Volume: 15.70 Å³ per atom (15.71).", "Gap: 0.00 eV (0.00)."], "run_times": {"this_calculation": ["The learned potential PET-OMat, finite-difference Hessian to precondition DFT's relaxation, 2 runs (4 atoms): 7 to 9 s each on 4 vCPUs (AMD EPYC)."]}}], "notes_on_the_results": {"notes": ["Another structure of this formula, one built by analogy with a form of MoAl₃, in space group C2/m, lies 1 meV per atom above the crystal, which counts as a tie, and has nearly the same volume.", "The relaxed crystal is itself among the listed phases, one from OQMD.", "No lower state came from starting with parallel spins."]}, "run_times": {"relaxation_and_ground_state": ["The learned potential PET-MAD, first guess at the structure, which DFT may not use (4 atoms): 13 s on 4 vCPUs (AMD EPYC).", "Our DFT code, r²SCAN single point, 4 runs (4 atoms): from 3 s (5×5×5 k-mesh, spin-polarised) to 4 s (8×8×8 k-mesh, spin-polarised, light settings) on 4 vCPUs (Intel Xeon), summing to 13 s.", "Our DFT code, r²SCAN relaxation, 2 runs (4 atoms): 6 s (9×9×9 k-mesh, 5 steps) and 7 s (15×15×15 k-mesh, 4 steps) on 4 vCPUs (Intel Xeon).", "Our DFT code, r²SCAN single point with band energies (4 atoms, 9×9×9 k-mesh, bands at 132 k-points): 7 s on 4 vCPUs (AMD EPYC).", "Our DFT code, r²SCAN single point with density of states (4 atoms, 13×13×13 k-mesh): 6 s on 4 vCPUs (AMD EPYC).", "Our DFT code, r²SCAN+SOC single point with density of states (4 atoms, 13×13×13 k-mesh): 7 s on 16 vCPUs (AMD EPYC).", "Together these used 5.3 vCPU-minutes."]}}